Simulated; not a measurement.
{"formula": "RbBaVF6", "space_group": "P3m1", "property": "relaxed structure and formation energy", "method": {"name": "r²SCAN+U (U = 1 eV on V)", "program": "dft", "known_error": "On oxides and halides with a U in our tests, it missed measured formation enthalpies by 0.03 eV per atom and volumes by 1% on average. Its competing phases and elements may have used any of our builds. Put on one zero, their energies agreed within 0.13 meV per atom in nine of ten, but about one magnetic run in fifty ended in another state."}, "notes": ["A learned potential took the relaxation's first steps, and DFT finished it. No distortion of lower symmetry was looked for, except any that an order of spins or orbitals brings, so the crystal may be unstable against one.", "The hull is built from a list of measured and predicted phases of these elements, in the same method. Most of those were relaxed by a learned potential and then loosely by DFT, which in a few left the potential's cell as it was.", "The energies of the metals with a U, and of O₂, F₂ and Cl₂, each have a shift that is fitted to measured formation enthalpies.", "In our tests on fluorides of Cr and Co, the method favoured the metal's higher valence by about 0.2 eV per metal atom, which bears on the energy above the hull.", "A label such as F1 counts that element's sites, in the structure's order.", "The formation energy is relative to bcc Rb, bcc Ba, V's fitted energy and F₂'s fitted energy.", "Our list of phases has no other structure of this formula, so none was compared.", "In our tests on five chlorides and bromides, the gap in r²SCAN with a U was up to 1.5 eV too narrow. We have tested no fluoride, whose gap may be several eV too narrow.", "r²SCAN+U can choose the wrong magnetic order, or give one to a crystal that really has none."], "caution": "Some of these results are doubtful; see the notes after them.", "structure": {"cell": {"a": 5.797, "c": 4.589}, "sites": [["Rb", "1a", 0, 0, 0], ["Ba", "1b", "1/3", "2/3", 0.4377], ["V", "1c", "2/3", "1/3", 0.7346], ["F", "3d", 0.4987, 0.5013, 0.9496], ["F", "3d", 0.8258, 0.1742, 0.4943]], "relaxed_in": "r²SCAN+U (U = 1 eV on V)", "before_relaxation": {"source": "a calculated one from the Alexandria database", "space_group": "P3m1", "cell": {"a": 5.908, "c": 4.678}, "sites": [["Rb", "1a", 0, 0, 0], ["Ba", "1b", "1/3", "2/3", 0.4367], ["V", "1c", "2/3", "1/3", 0.7348], ["F", "3d", 0.4987, 0.5013, 0.9495], ["F", "3d", 0.8256, 0.1744, 0.4949]]}}, "values": {"formation_energy_eV_per_atom": -3.566, "energy_above_hull_meV_per_atom": 0, "band_gap_eV": 1.88, "gap_is_direct": false, "least_direct_gap_eV": 1.9, "density_g_per_cm3": 4.82, "volume_Å3_per_atom": 14.84, "magnetic_order": "ferromagnetic", "kind_of_order_is_decided_in_this_method": false, "net_moment_μB_per_formula_unit": 2.0, "dimensions_of_bonding": 3, "is_polar": true, "nearest_neighbours_Å": {"V–F": 1.94, "Ba–F": 2.79, "Rb–F": 2.86}, "neighbours": {"Rb": "12 F (3 at 2.86 and 9 at 2.91 Å) [RbF₁₂ anticuboctahedron]", "Ba": "12 F (3 at 2.79, 3 at 2.88 and 6 at 2.91 Å) [BaF₁₂ anticuboctahedron]", "V": "6 F (3 at 1.94 and 3 at 1.95 Å) [VF₆ octahedron, angles 86 to 97°]", "F1": "1 V at 1.95 Å, 2 Ba at 2.79 and 2.88 Å and 2 Rb at 2.91 Å", "F2": "1 V at 1.94 Å, 2 Rb at 2.86 and 2.91 Å and 2 Ba at 2.91 Å"}, "shortest_distances_of_other_pairs_Å": {"Rb–V": 3.56, "Ba–V": 3.61, "Rb–Ba": 3.9}, "lowest_mixture_of_other_formulas": [{"formula": "Rb2VF5", "space_group": "P4/mmm", "share_of_atoms": 0.444, "formation_energy_eV_per_atom": -3.19, "structure_is_by_analogy": true}, {"formula": "BaVF5", "space_group": "P2_12_12_1", "share_of_atoms": 0.389, "formation_energy_eV_per_atom": -3.684, "structure_is_by_analogy": true}, {"formula": "BaF2", "space_group": "Fm-3m", "share_of_atoms": 0.167, "formation_energy_eV_per_atom": -4.197, "structure_is_from": "the Materials Project"}], "energy_above_that_mixture_meV_per_atom": -16}, "notes_on_the_results": {"notes": ["Another state ties with parallel spins, which are shown by convention.", "The lowest orders that were compared lie within 1 meV per magnetic atom of each other, so in this method the crystal would order only below about 10 K, if at all, unless other pairs of spins couple more strongly.", "Through its 12 F, Ba shares faces with 2 Ba and 3 V, and corners with 6 Ba and 3 V. Through its 6 F, V shares faces with 3 Ba, and corners with 3 Ba. That count leaves out Rb.", "The relaxed crystal is itself among the listed phases, one from Alexandria.", "The magnetic order is undecided, since the lowest states are too close to rank with confidence.", "Occupations of the d shells' natural orbitals, out of 1 for each spin, with U = 1 eV on V: V, majority 0.99 × 2, 0.20 × 2, 0.11 and minority 0.18 × 2, 0.09, 0.08 × 2.", "The electrons with a U may settle in several states, and this is the lowest that a search found in this cell.", "The band gap is indirect, from M to Γ. Both edges of the gap belong to the majority spin. The least direct gap within one spin lies at M."]}, "run_times": {"relaxation_and_ground_state": ["The learned potential PET-OMat, first guess at the structure, which DFT may not use (9 atoms): 7 s on 4 vCPUs (Intel Xeon).", "r²SCAN+U single point, 11 runs: from 6 s (9 atoms, 60 k-points, light settings) to 21 s (9 atoms, 384 k-points, spin-polarised) on 4 vCPUs, summing to 2.0 min.", "r²SCAN+U single point (18 atoms, 192 k-points, spin-polarised): 41 s on 16 vCPUs (AMD EPYC).", "r²SCAN+U search for the lowest filling of the orbitals, 2 runs (9 atoms, 36 k-points, spin-polarised, light settings): 13 to 19 s each on 4 vCPUs.", "r²SCAN+U relaxation (9 atoms, 80 k-points, spin-polarised, 5 steps): 19 s on 4 vCPUs (AMD EPYC).", "r²SCAN+U single point with band energies (9 atoms, 384 k-points, bands at 69 k-points, spin-polarised): 17 s on 16 vCPUs (Intel Xeon).", "r²SCAN+U single point with band energies (9 atoms, 384 k-points, bands at 9 k-points, spin-polarised): 19 s on 4 vCPUs (AMD EPYC).", "Together these used 29 vCPU-minutes."]}}